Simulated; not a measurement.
{"formula": "SrCaF5", "space_group": "P4/mmm", "property": "magnetic ordering temperature, exchange couplings and magnons", "method": {"name": "r²SCAN linear response, with a classical Monte Carlo", "program": "The DFT code and UppASD 6.0.2"}, "notes": ["These values belong to the calculated collinear order, which may well not be the real one, and another order would have others.", "The spins are turned slightly, with all the electrons free to relax, and the energy is mapped on E = −Σ J e·e over pairs of unit vectors, so a positive J favours parallel spins.", "The Curie–Weiss temperature is much rougher than an ordering temperature, and can have the wrong sign where couplings compete.", "A coupling's neighbours are the number of such pairs that an atom of its first site has, on average.", "An element's sites are numbered as they come in the structure.", "The remaining notes are on the crystal's structure and ground state.", "r²SCAN can give a metal moments that are too large, or that the real one lacks, and can choose the wrong order."], "caution": "Some of these results are doubtful; see the notes after them.", "values": {"curie_temperature_K": 64, "mean_field_temperature_K": 84, "curie_weiss_temperature_K": 84, "model_keeps_the_order": true, "magnon_bandwidth_meV": 76, "spin_wave_stiffness_meV_Å2": 199, "exchange_stiffness_pJ_per_m": 0.87, "mean_spins_with_what_they_induce_μB": {"F1": 1.0}, "chief_couplings": [{"pair": "F1–F1", "distance_Å": 3.92, "neighbours": 4, "J_meV": 3.87}, {"pair": "F1–F1", "distance_Å": 5.55, "neighbours": 4, "J_meV": 0.48}, {"pair": "F1–F1", "distance_Å": 5.96, "neighbours": 2, "J_meV": -0.41}, {"pair": "F1–F1", "distance_Å": 7.14, "neighbours": 8, "J_meV": 0.34}, {"pair": "F1–F1", "distance_Å": 9.86, "neighbours": 8, "J_meV": 0.16}]}, "structure": {"cell": {"a": 3.925, "c": 5.961}, "sites": [["Sr", "1a", 0, 0, 0], ["Ca", "1d", 0.5, 0.5, 0.5], ["F", "1c", 0.5, 0.5, 0], ["F", "4i", 0, 0.5, 0.2773]], "relaxed_in": "r²SCAN", "starting_structure": "a calculated one from the Alexandria database"}, "ground_state": {"method": "r²SCAN", "program": "dft", "energy_above_hull_meV_per_atom": 88, "magnetic_order": "ferromagnetic", "kind_of_order_is_decided_in_this_method": false}, "notes_on_the_results": {"notes": ["No d or f shell in it has a moment of over 0.25 μB, so the model takes the atoms with the largest moments for its spins. Such moments needn't act as rigid spins, so its temperatures may be far off.", "An oxide or a halide without a gap is often a false metal, whose couplings can be far from the real crystal's.", "In this calculation it is a metal. The moment on F2 (0.11 μB) counts as induced, and not as a spin. Induced moments are by Hirshfeld's partitioning.", "All of one atom's couplings add up to: F1 +21.7 meV. The model fades them out between 12 and 24 Å, and each sum is of the faded ones, though the chief couplings are given whole.", "In the model this order is stable against every small turn, so no spiral, canting or other order lies lower.", "Moments this small change their size as they turn, which the model leaves out, so the temperatures may be wrong by a factor of two or more.", "The magnons are from linear spin-wave theory without anisotropy. Their stiffness is the geometric mean of three principal values that run from 120 to 260 meV Å². The higher magnons would be broadened by the electrons' spin flips. The model holds these small moments at a fixed size, so its magnons may be far off.", "The response is on a k-mesh of 1,000 points, with a smearing of 0.1 eV.", "A metal's distant couplings converge slowly. In our test on 142 metals of up to 16 atoms, by the force theorem, a k-mesh 1.5 times as fine, with the couplings faded out by 36 Å, changed the mean-field temperature by a median 1%. It changed those stiffnesses and magnon speeds that we would give as values by a median 3%, and one in ten by over 14%, and it reversed the order's stability against small turns in 9 of the metals.", "The remaining notes are on the crystal's structure and ground state.", "The magnetic order is undecided, since the lowest states are too close to rank with confidence.", "The crystal's carriers and moments are those of holes in its anions' p bands. A functional without exact exchange spreads such holes too far, and so can a hybrid on the same symmetric structure. A real crystal would probably trap them, on single anions or in bonds between two, and not be a magnetic metal."]}, "run_times": {"this_property": ["r²SCAN single point (7 atoms, 150 k-points, spin-polarised, light settings): 7 s on 4 vCPUs (AMD EPYC).", "r²SCAN single point with exchange couplings (7 atoms, 1,000 k-points, spin-polarised): 4.8 min on 4 vCPUs (Intel Xeon).", "UppASD, classical Heisenberg Monte Carlo temperature scan with the model's ground state and spin waves (1 spin and 308 couplings per cell, supercells of some thousands of spins): 2.3 min on 2 vCPUs (Intel Xeon).", "Together these used 24 vCPU-minutes."]}}